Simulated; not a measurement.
{"material": "amorphous In₇₁Ga₂₃Sn₆ oxide", "family": "amorphous oxide semiconductors", "design": {"base": "In", "second": "Sn", "second_percent": 6, "third": "Ga", "third_percent": 23, "fourth": null, "fourth_percent": 0}, "nominal_atomic_percent": {"Ga": 9.09, "In": 28.06, "O": 60.47, "Sn": 2.37}, "method": "One cell of this glass, which learned potentials quenched from the melt and DFT then relaxed. One cell's values scatter about the glass's. Springs kept the hot anions from pairing. So fast a quench leaves more disorder than a real glass has, and the composition may really crystallise or unmix. VASP then calculated the cells in r²SCAN+rVV10 at one k-point, without spin. A cell counts as relaxed if no force is over 0.15 eV/Å. A learned potential proposes how the ions follow a strain or a field, and directions in which it slides are pinned. That can leave one cell's modulus a fifth too high. The moduli are Voigt's averages, an upper bound. Neighbours are counted within 1.32 times the cation's usual distance to its three nearest anions, and their means are over the cations. The mean bond length averages each kind of bond's median. The formation energy is from the elements' crystals and molecules, whose runs had their own cutoff and k-meshes, with no correction. The electrons' responses are plain r²SCAN's. The spectrum is of independent electrons on a finer mesh, with the empty bands raised by HSE06's shift. Tauc's line is fitted where α is 30,000 to 200,000 per cm, and no gap is given where it ends well below the cells' lowest transitions. The index is at 633 nm, from ε∞ in a finite field, with that spectrum's dispersion.", "check_against_measurements": {"summary": "Against measurements on dense films and bulk glasses of oxides and oxynitrides, this method's mean error, and its root-mean-square error in a change, were: density 1% low and 5% (45 cases); Young's modulus 18% low and 21% (29 cases); index 1% high and 3% (34 cases); dielectric constant κ 3% low and 37% (76 cases); Tauc gap 13% low and 23% (31 cases, and 1 with no value). Over amorphous materials of all sorts, they were 1% high and 2% for 50 bond lengths, and 1% high and 13% for 53 coordination numbers. No formation energy or thermal conductivity was compared.", "properties": {"density": {"bar": "met", "least_change_taken_as_resolved": "12%"}, "Young's modulus": {"bar": "missed, with an error in a change of 21% (23% among films), against a bar of 11% and 64% for predicting no change", "least_change_taken_as_resolved": "26%"}, "refractive index": {"bar": "missed, with an error in a change of 4.1% among films, against a bar of 3.5% and 19% for predicting no change", "least_change_taken_as_resolved": "7%"}, "dielectric constant κ": {"bar": "missed, with an error in a change of 37% (45% among films), against a bar of 15% and 90% for predicting no change", "least_change_taken_as_resolved": "57%"}, "mean bond length": {"bar": "missed, with an error in a change of 2.7% among films, against a bar of 2% and 22% for predicting no change", "least_change_taken_as_resolved": "4%"}, "mean coordination number": {"bar": "missed, with an error in a change of 13% (15% among films), against a bar of 10% and 69% for predicting no change", "least_change_taken_as_resolved": "17%"}}}, "atoms_in_the_cell": {"Ga": 10, "In": 28, "O": 61, "Sn": 2}, "density_g_per_cm3": 6.738, "youngs_modulus_gpa": 104.147, "mean_coordination": 5.575, "mean_bond_length_angstrom": 2.104, "formation_energy_ev_per_atom": -1.83, "bulk_modulus_gpa": 111.516, "shear_modulus_gpa": 38.735, "failures": [], "structure_from_the_learned_potential": {"cubic_cell_side_angstrom": 10.838, "positions_angstrom": {"Ga": [[7.009, 2.115, 1.013], [9.826, 4.218, 2.571], [4.087, 5.932, 4.975], [3.044, 4.217, 8.078], [0.489, 2.298, 8.57], [9.886, 4.593, 7.251], [3.468, 4.296, 2.086], [3.776, 9.352, 1.746], [5.204, 4.798, 10.154], [10.571, 7.586, 9.676]], "In": [[10.147, 10.279, 6.82], [6.843, 4.291, 6.018], [9.88, 2.176, 5.018], [6.334, 7.722, 10.627], [8.016, 7.542, 7.801], [1.457, 7.187, 7.049], [3.078, 1.956, 10.54], [2.566, 1.445, 2.799], [10.456, 1.701, 1.024], [8.695, 10.143, 10.502], [1.027, 4.82, 10.815], [8.26, 1.86, 8.623], [5.203, 2.157, 7.86], [2.284, 1.138, 5.969], [3.371, 9.23, 4.699], [5.233, 10.679, 10.206], [9.086, 7.536, 1.834], [0.407, 9.779, 3.38], [5.549, 1.76, 3.992], [7.092, 0.01, 6.481], [1.66, 6.736, 3.061], [1.391, 4.307, 5.212], [8.135, 10.436, 3.205], [9.315, 6.541, 4.762], [8.632, 4.892, 10.266], [4.682, 7.214, 7.64], [1.626, 10.154, 9.082], [2.692, 7.358, 10.229]], "O": [[6.111, 1.92, 5.952], [0.37, 5.017, 3.499], [2.918, 8.291, 8.17], [1.053, 8.743, 10.512], [10.644, 7.712, 3.409], [1.057, 6.297, 9.223], [3.365, 2.654, 6.958], [0.187, 8.651, 7.91], [4.287, 8.499, 0.164], [4.96, 8.41, 5.911], [0.863, 0.55, 2.165], [2.251, 8.803, 2.697], [7.503, 6.656, 5.858], [9.172, 5.878, 8.394], [0.316, 3.242, 6.794], [3.008, 4.998, 3.773], [2.316, 6.018, 1.158], [6.438, 0.524, 8.419], [6.576, 10.26, 4.61], [8.372, 9.199, 6.632], [2.478, 5.304, 6.731], [5.05, 5.414, 6.473], [6.764, 9.724, 0.305], [8.861, 1.262, 6.595], [8.793, 8.181, 9.77], [3.52, 0.418, 9.137], [6.932, 3.427, 8.049], [7.493, 3.921, 1.067], [1.291, 2.294, 4.509], [0.927, 1.256, 10.178], [8.12, 8.26, 3.659], [6.931, 1.157, 2.56], [2.632, 7.229, 5.033], [5.569, 1.837, 10.78], [9.728, 3.366, 8.918], [10.242, 3.811, 0.774], [3.695, 0.554, 4.479], [2.231, 3.243, 1.14], [10.794, 5.998, 6.134], [8.527, 1.449, 0.116], [3.591, 0.256, 1.184], [6.722, 5.722, 9.808], [4.862, 8.966, 3.165], [9.556, 2.474, 2.982], [1.478, 9.995, 5.329], [9.783, 10.813, 4.514], [4.943, 4.96, 1.182], [10.056, 6.363, 0.355], [5.495, 6.4, 3.791], [8.913, 4.124, 5.692], [8.626, 5.548, 3.015], [7.1, 6.895, 1.475], [4.292, 3.424, 9.321], [6.184, 8.202, 8.597], [1.729, 3.56, 9.232], [0.985, 0.715, 7.564], [6.413, 3.842, 3.965], [9.396, 9.687, 1.646], [4.17, 2.702, 2.778], [9.512, 0.158, 8.842], [3.941, 5.902, 9.229]], "Sn": [[6.604, 5.183, 2.476], [6.314, 8.155, 4.455]]}}, "structure_relaxed_by_dft": {"cubic_cell_side_angstrom": 10.81, "positions_angstrom": {"Ga": [[6.953, 2.09, 0.984], [9.787, 4.194, 2.558], [4.063, 5.903, 5.01], [3.065, 4.238, 8.055], [0.519, 2.298, 8.549], [9.881, 4.582, 7.236], [3.442, 4.307, 2.074], [3.751, 9.345, 1.729], [5.215, 4.81, 10.122], [10.524, 7.544, 9.622]], "In": [[10.154, 10.24, 6.776], [6.828, 4.28, 6.028], [9.853, 2.161, 4.994], [6.35, 7.708, 10.612], [7.984, 7.528, 7.784], [1.454, 7.184, 7.017], [3.134, 1.94, 10.536], [2.542, 1.464, 2.788], [10.428, 1.685, 1.01], [8.689, 10.112, 10.471], [1.023, 4.798, 10.788], [8.265, 1.841, 8.604], [5.195, 2.14, 7.866], [2.291, 1.153, 5.962], [3.345, 9.219, 4.686], [5.237, 10.566, 10.086], [9.063, 7.504, 1.832], [0.378, 9.744, 3.364], [5.525, 1.769, 3.997], [7.088, 0.0, 6.448], [1.648, 6.719, 3.057], [1.39, 4.296, 5.188], [8.099, 10.417, 3.174], [9.273, 6.524, 4.765], [8.61, 4.867, 10.23], [4.671, 7.229, 7.637], [1.609, 10.148, 9.082], [2.675, 7.347, 10.208]], "O": [[6.096, 1.908, 5.956], [0.378, 4.985, 3.465], [2.9, 8.297, 8.156], [1.028, 8.721, 10.489], [10.605, 7.678, 3.415], [1.072, 6.27, 9.191], [3.379, 2.675, 6.92], [0.145, 8.59, 7.889], [4.285, 8.505, 0.134], [4.941, 8.404, 5.902], [0.835, 0.553, 2.18], [2.226, 8.782, 2.685], [7.468, 6.624, 5.865], [9.184, 5.891, 8.38], [0.343, 3.228, 6.767], [2.996, 4.983, 3.778], [2.319, 6.002, 1.163], [6.457, 0.498, 8.395], [6.54, 10.238, 4.584], [8.372, 9.163, 6.603], [2.494, 5.315, 6.687], [5.046, 5.392, 6.51], [6.761, 9.711, 0.343], [8.848, 1.252, 6.582], [8.732, 8.142, 9.771], [3.526, 0.415, 9.066], [6.929, 3.416, 8.067], [7.433, 3.907, 1.038], [1.292, 2.284, 4.487], [0.966, 1.256, 10.163], [8.094, 8.239, 3.652], [6.898, 1.169, 2.556], [2.62, 7.23, 5.016], [5.507, 1.76, 10.729], [9.72, 3.36, 8.89], [10.199, 3.789, 0.758], [3.677, 0.55, 4.47], [2.207, 3.228, 1.142], [10.78, 5.977, 6.101], [8.495, 1.445, 0.096], [3.527, 0.276, 1.187], [6.73, 5.744, 9.749], [4.834, 8.922, 3.144], [9.507, 2.446, 2.966], [1.43, 9.963, 5.33], [9.73, 10.784, 4.495], [4.93, 4.964, 1.177], [10.033, 6.333, 0.358], [5.471, 6.368, 3.804], [8.893, 4.105, 5.685], [8.588, 5.524, 3.018], [7.072, 6.871, 1.491], [4.303, 3.426, 9.306], [6.158, 8.252, 8.591], [1.746, 3.57, 9.203], [1.001, 0.713, 7.541], [6.398, 3.824, 3.98], [9.388, 9.658, 1.64], [4.167, 2.708, 2.763], [9.55, 0.142, 8.825], [3.933, 5.907, 9.208]], "Sn": [[6.575, 5.157, 2.484], [6.277, 8.137, 4.424]]}}, "run_times": ["melt and quench on the learned potential PET-MAD-S 1.6 (with VASP's single points, to correct its pressure), 6 runs (96 to 104 atoms): 2,160 to 5,012 s each on 16 vCPUs (AMD EPYC, Intel Xeon).", "r²SCAN+rVV10 relaxation in VASP, 6 runs (96 to 104 atoms): 693 to 7,493 s each on 16 vCPUs (AMD EPYC, Intel Xeon).", "r²SCAN response to a field in VASP, 4 runs (96 to 104 atoms): 1,616 to 4,886 s each on 16 vCPUs (AMD EPYC, Intel Xeon).", "r²SCAN+rVV10 force constants in VASP, 4 runs (96 to 104 atoms): 1,727 to 2,224 s each on 16 vCPUs (AMD EPYC).", "r²SCAN+rVV10 elastic constants in VASP, 6 runs (96 to 104 atoms): 2,374 to 3,523 s each on 16 vCPUs (AMD EPYC).", "HSE06 levels in VASP, 4 runs (96 to 104 atoms): 258 to 465 s each on 16 vCPUs (AMD EPYC, Intel Xeon).", "r²SCAN optical spectrum in VASP, 4 runs (96 to 104 atoms): 1,561 to 2,740 s each on 16 vCPUs (AMD EPYC, Intel Xeon)."]}